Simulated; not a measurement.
{"formula": "Ag4CdSi2S7", "space_group": "Cc", "property": "point defect", "of": {"defect": "P on Si's site", "site": ["Si", "4a", 0.1362, 0.1856, 0.7157]}, "method": {"name": "HSE06 supercell at one k-point, with the atoms held where r²SCAN left them after a search in PBEsol, and corrected for its size", "program": "VASP 6.6.1, with our DFT code for the band gap and the permittivities, and pydefect 0.10.1 for the correction"}, "notes": ["Charges from +1 to −1 were calculated, in a supercell of 84 atoms whose images lie 10.6 Å apart. There, at one mean-value k-point, away from Γ, VASP relaxed twelve defect structures with PBEsol, and then, with r²SCAN, the best at each charge that the defect held. A relaxation stops, often at its first step in the second functional, once it is predicted to gain under 4 meV more in the first or 8 meV in the second, and that gain is counted. One that runs out of steps may have up to 50 meV left. The size correction (after Kumagai and Oba) uses a static permittivity of 9.4 to 9.5 by axis. Of two sites it is on the one that is lowest at a charge of +1, by 0.20 eV in PBEsol. Its other charges were started only there, and on another site its levels may differ.", "Only the nearest neighbours are listed, so longer bonds may be left out.", "The remaining notes are on the crystal's structure and ground state.", "r²SCAN puts Cu's and Ag's filled d levels too high, so such a compound's gap is typically 0.6 to 1.1 eV too narrow, and can close."], "structure": {"cell": {"a": 17.219, "b": 6.712, "c": 10.566, "beta": 93.35}, "sites": [["Ag", "4a", 0, 0.1034, 0], ["Ag", "4a", 0.0675, 0.2875, 0.3618], ["Ag", "4a", 0.219, 0.3033, 0.077], ["Ag", "4a", 0.2705, 0.1688, 0.46], ["Cd", "4a", 0.426, 0.1659, 0.1719], ["Si", "4a", 0.1362, 0.1856, 0.7157], ["Si", "4a", 0.3457, 0.3276, 0.7883], ["S", "4a", 0.0475, 0.3237, 0.8185], ["S", "4a", 0.1088, 0.1121, 0.1717], ["S", "4a", 0.1591, 0.3472, 0.5535], ["S", "4a", 0.2416, 0.1769, 0.8528], ["S", "4a", 0.3173, 0.3661, 0.2633], ["S", "4a", 0.3861, 0.1952, 0.6218], ["S", "4a", 0.4312, 0.2795, 0.9381]], "relaxed_in": "r²SCAN", "starting_structure": "a guess, made by putting other elements into another crystal's structure, and relaxing or resizing it with learned potentials"}, "values": {"host_band_gap_eV": 2.38, "stable_charges": [1, -1], "further_charges_may_be_stable": true, "transition_levels": [{"charges": "+1/-1", "above_valence_band_eV": 1.42, "below_conduction_band_eV": 0.96}]}, "ground_state": {"method": "r²SCAN", "program": "our DFT code", "energy_above_hull_meV_per_atom": 5, "magnetic_order": "none"}, "notes_on_the_results": {"notes": ["VASP then ran HSE06 on three of the defect's structures and on the perfect cell, with the atoms held. Those are the states that were stable in r²SCAN or might become so, and the hybrid hasn't tested any other charge. The valence-band top is the perfect cell's highest level, moved by r²SCAN's step from its k-point to the true top, and the gap of 2.4 eV is HSE06's by our DFT code.", "As the Fermi level rises through the gap, the defect's charge goes from +1 to −1. (+1/−1) lies 1.42 eV above the valence-band top and 0.96 eV below the conduction-band bottom. It takes more than one electron at once, but there the charge 0 lies 0.08 eV higher, so near that a negative U isn't shown.", "Counting from the valence-band top, the study from r²SCAN's energies, in the same gap, has (+1/0) at 1.41 eV; (0/−1) at 1.42 eV.", "At a charge of +1, it has 4 S at 2.02 to 2.23 Å, where Si had 4 S at 2.09 to 2.26 Å. At a charge of −1, it has 3 S at 2.10 to 2.17 Å, where Si had 4 S at 2.09 to 2.26 Å (of which 1 S is now 3.17 Å away), and one S atom has moved 0.9 Å away from the defect's site."], "on_the_method": {"known_error": "Twenty donors' levels were 0.13 eV from measured ones on average, but the eight deeper than 0.1 eV were 0.3 off and the worst 1.2."}}, "run_times": {"this_property": ["Our DFT code, r²SCAN single point (28 atoms, 24 k-points): 44 s on 4 vCPUs (AMD EPYC).", "Our DFT code, HSE06 single point with band energies (28 atoms, 30 k-points, bands at 2 k-points): 7.4 min on 32 vCPUs (AMD EPYC).", "Our DFT code, r²SCAN single point with band energies (28 atoms, 36 k-points, bands at 4 k-points): 16 s on 16 vCPUs (AMD EPYC).", "Our DFT code, r²SCAN DFPT Γ-point phonons, permittivity and Born charges with their ground state (28 atoms, 24 k-points, further k-points of its own for the field's response): 5.5 min on 16 vCPUs (AMD EPYC).", "pydefect, finite-size charge corrections, 13 runs: 2 to 3 s each on 4 vCPUs, summing to 27 s.", "Its runs, timed or not, include those on the perfect crystal, and the semilocal search for the defect's structures."]}}